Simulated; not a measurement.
{"material": "amorphous ZrO₂", "defect": "S in place of Zr", "method": "These results are calculated by density functional theory, in the hybrid HSE06 unless a key names another functional. The film is modelled by 6 periodic cells, with no surface, which were chosen from 12 for a low energy and a wide gap. First the learned potential PET-MAD-S 1.6 quenched them from the melt at about 70 K/ps, with springs to keep hot anions from pairing. r²SCAN then aged each by keeping whichever of over 100 local disturbances lowered it, and r²SCAN+rVV10 relaxed it to zero stress. Plain r²SCAN then relaxed its atoms once more. Each site is a random Zr atom of a cell. The film only relaxes about the defect, and isn't melted or annealed with it, so an impurity that was there during growth may be bonded otherwise. Our plane-wave PAW DFT code relaxed each charge at fixed volume and spin, first in r²SCAN (500 eV) from distorted starts and from the neighbouring charges' structures, and then in HSE06 (450 eV) from the best of those, at Γ. Spin–orbit coupling and zero-point motion are left out. Charged cells have Kumagai and Oba's correction, and vertical levels that of Gake et al., both in our own code, with the film's dielectric constants from perturbation theory in r²SCAN, at Γ in one to three of its cells.", "known_error": "In our tests, mostly on vacancies, H and main-group guests in oxides and nitrides, a site's thermodynamic level in HSE06 moved by 0.05 eV in VASP at the same structures (root mean square), by 0.2 in a cell four times as large, and by 0.2 with 60% more starts, which moved a mean of six sites by 0.1. Most hardly moved, and a few by 1 eV or more. Those starts moved HSE06's vertical levels by 0.4 eV, and formation energies in both HSE06 and r²SCAN by 0.2, apart from two sites in Si₃N₄. Where we compared them, HSE06's gaps of such cells lay from about 1.5 eV under measured ones (SiO₂ and AlN) to about 1 over (Nb₂O₅), so whether a level near an edge is in a real film's gap isn't settled.", "check_against_measurements": "In HSE06, eleven vertical levels in amorphous oxides were 0.9 eV from measured absorption, photoemission and detrapping energies (root mean square), which misses our bar of 0.6, though an absorption also has the attraction that these leave out. The error in a change was 1.2 eV, against 2.1 for predicting none. HSE06's thermodynamic levels in two silicate glasses failed against redox potentials in melts: under 80% of pairs were in order, and changes were worse than predicting none. A melt compensates each charge and these cells don't, and the errors follow the defect's charge, by about 1 eV for each unit.", "definitions": "A level is the Fermi level at which two relaxed charges are equal in energy, whatever barrier lies between them. A vertical level keeps the atoms of its first charge, and has no attraction between electron and hole. Each method's edges are its own highest filled and lowest empty levels of the same cell with nothing added. They can be tail states, and they and the film's own traps can lie on the miscoordinated atoms that a fast quench leaves. U is the level at which a charge gains an electron less that at which it loses one. It is given only at sites where every carrier is on or beside the defect, and the spin on the S changes in both steps with no bond between anions made or broken, so its mean needn't be the difference of the mean levels. A carrier counts as spread if under about half of it lies in a sphere of 15 atoms' volume. So small a cell can't hold a shallow, hydrogen-like state. A state with no unpaired electron is spin-restricted. Each method has its own state of each charge, which is the lowest that it found, except that one with a spread carrier has to be 0.7 eV lower to count, and one with a carrier trapped elsewhere 0.5 eV. Charges that weren't tried can be lower, as the film itself can trap further carriers. A bond is any contact within 0.45 Å of the covalent radii's sum that no third atom bridges at over 80°. Formation energies have the Fermi level at the method's own valence edge, and exchange atoms with orthorhombic S₈ and ω-Zr. They leave out what the glass itself gained, where undoing the defect shows a gain. If the S held all the change, its formal valence would be the charge plus 4. An atom's spin or share is that in its Voronoi cell.", "charges_tried": ["+2", "+1", "0", "−1"], "site": "1 of 6", "place_angstrom": [8.51, 2.8, 7.26], "bonds_of_the_Zr_that_was_there_in_r2scan": "O at 2.07, O at 2.08, O at 2.10, O at 2.20, O at 2.22, O at 2.29, O at 2.33 Å", "the_host_cells_atoms_by_number_of_bonds_in_r2scan": {"O": {"2": 1, "3": 48, "4": 23}, "Zr": {"5": 1, "6": 12, "7": 23}}, "structure_before_relaxing_made_from_the_r2scan_host": {"lattice_angstrom": [[10.781, -0.243, 0.271], [-0.239, 11.402, 0.036], [0.272, 0.034, 10.858]], "positions_angstrom": {"O1": [11.08, 0.84, 10.55], "O2": [0.97, 1.37, 7.25], "O3": [10.12, 6.13, 8.56], "O4": [5.57, 4.63, 1.1], "O5": [1.54, 9.35, 1.35], "O6": [9.0, 8.12, 9.72], "O7": [5.75, 11.24, 7.45], "O8": [2.54, 5.81, 5.42], "O9": [9.94, 6.13, 0.72], "O10": [10.01, 3.56, 1.99], "O11": [0.52, 10.02, 9.43], "O12": [8.1, 4.27, 5.64], "O13": [11.04, 8.69, 3.85], "O14": [5.45, 4.95, 3.89], "O15": [10.36, 9.97, 7.36], "O16": [4.99, 7.62, 0.93], "O17": [-0.52, 7.84, 6.15], "O18": [5.62, 1.86, 1.36], "O19": [8.41, 4.07, 10.84], "O20": [6.07, 11.73, 3.92], "O21": [2.15, 5.17, 8.2], "O22": [10.06, 2.67, 4.63], "O23": [7.68, 6.67, 6.72], "O24": [0.89, 3.88, 10.21], "O25": [4.41, 1.62, 6.08], "O26": [2.54, 5.73, 0.32], "O27": [3.29, 10.88, 4.7], "O28": [9.12, -0.2, 4.6], "O29": [1.23, 0.35, 2.14], "O30": [2.76, -0.11, 10.47], "O31": [3.28, 3.02, 0.6], "O32": [5.83, 7.79, 3.59], "O33": [5.27, 1.02, 9.83], "O34": [-0.43, 5.56, 4.37], "O35": [0.93, 6.89, 2.11], "O36": [8.14, 5.87, 2.97], "O37": [4.39, 6.22, 8.71], "O38": [1.71, 8.08, 8.19], "O39": [9.53, 9.22, 1.45], "O40": [6.79, 6.54, 9.44], "O41": [3.18, 8.34, 5.77], "O42": [7.19, 1.91, 5.92], "O43": [7.02, 2.24, 8.62], "O44": [8.09, 4.61, 8.17], "O45": [1.83, 4.36, 2.76], "O46": [7.95, 9.43, 6.35], "O47": [5.34, 3.95, 9.29], "O48": [3.11, 2.7, 8.68], "O49": [8.62, 0.52, 7.54], "O50": [9.14, 12.41, 2.06], "O51": [3.34, 8.42, 10.37], "O52": [5.46, 3.86, 6.73], "O53": [7.6, 7.27, 0.99], "O54": [1.35, 13.51, 4.16], "O55": [4.26, 8.84, 8.1], "O56": [7.71, 1.47, 0.09], "O57": [8.6, 8.17, 4.15], "O58": [2.2, 3.26, 6.22], "O59": [4.01, -0.4, 2.04], "O60": [6.9, -1.09, 1.78], "O61": [2.76, 11.06, 7.49], "O62": [4.19, 2.66, 3.62], "O63": [8.66, 10.75, 9.94], "O64": [9.89, 2.33, 8.91], "O65": [3.8, 6.16, 2.57], "O66": [6.35, 9.64, 9.93], "O67": [5.17, 6.74, 6.21], "O68": [7.3, 2.79, 3.3], "O69": [0.91, -0.24, 4.74], "O70": [3.38, 8.62, 3.16], "O71": [10.54, 3.9, 6.92], "O72": [5.75, 9.67, 5.21], "Zr73": [6.19, 6.28, 2.16], "Zr74": [4.95, 2.17, 7.93], "Zr75": [7.76, 9.18, 0.33], "Zr76": [7.16, 0.15, 9.12], "Zr77": [3.02, 6.83, 7.28], "Zr78": [8.75, 6.02, 10.06], "Zr79": [9.77, 7.43, 2.54], "Zr80": [0.27, 10.77, 0.55], "Zr81": [10.62, 0.96, 3.77], "Zr82": [2.57, 9.82, 9.11], "Zr83": [2.13, -1.22, 3.24], "Zr84": [5.73, 3.05, 4.8], "Zr85": [5.13, 9.99, 3.16], "Zr86": [10.4, 0.12, 8.64], "Zr87": [6.22, 5.5, 7.68], "Zr88": [3.86, 4.08, 2.33], "Zr89": [1.07, 3.33, 8.03], "Zr90": [9.64, 2.4, 0.26], "Zr91": [5.27, 7.92, 9.79], "Zr92": [7.38, -0.11, 5.74], "Zr93": [3.96, 6.89, 4.46], "Zr94": [7.01, 7.96, 5.35], "Zr95": [2.76, 7.63, 1.37], "Zr96": [10.51, 8.19, 8.39], "Zr97": [3.4, 4.5, 9.7], "Zr98": [1.14, 4.1, 4.72], "Zr99": [0.68, 5.1, 1.08], "Zr100": [4.07, 1.07, 11.47], "Zr101": [4.12, 10.05, 6.43], "Zr102": [8.82, 4.11, 3.72], "Zr103": [6.63, 3.13, 10.69], "Zr104": [2.4, 1.22, 5.74], "Zr105": [7.3, 1.0, 2.21], "Zr106": [9.49, 5.68, 6.56], "Zr107": [9.9, 9.42, 5.4], "S108": [8.51, 2.8, 7.26]}}, "gap_in_hse06_ev": 5.28, "gap_in_r2scan_ev": 4.11, "levels": [{"charges": "+2/+1", "above_valence_edge_in_hse06_ev": 3.7, "below_conduction_edge_in_hse06_ev": 1.58, "above_valence_edge_in_r2scan_ev": 2.66}, {"charges": "+1/0", "above_valence_edge_in_hse06_ev": 0.85, "below_conduction_edge_in_hse06_ev": 4.43, "above_valence_edge_in_r2scan_ev": 0.15}, {"charges": "0/−1", "above_valence_edge_in_hse06_ev": 3.9, "below_conduction_edge_in_hse06_ev": 1.38, "above_valence_edge_in_r2scan_ev": 3.18}, {"charges": "+2/0", "above_valence_edge_in_hse06_ev": 2.28, "below_conduction_edge_in_hse06_ev": 3.0, "above_valence_edge_in_r2scan_ev": 1.41}], "vertical_levels": [{"from_charge": "+1", "to_charge": "+2", "above_valence_edge_in_hse06_ev": -0.24, "below_conduction_edge_in_hse06_ev": 5.52, "notes_on_hse06": ["Here it lies within the valence band."]}, {"from_charge": "+1", "to_charge": "0", "above_valence_edge_in_hse06_ev": 2.84, "below_conduction_edge_in_hse06_ev": 2.44}, {"from_charge": "−1", "to_charge": "0", "above_valence_edge_in_hse06_ev": 0.86, "below_conduction_edge_in_hse06_ev": 4.42}], "u_by_charge_in_hse06_ev": {"+1": -2.86, "0": 3.05}, "states_in_hse06": [{"charge": "+2", "unpaired_electrons": 0, "lowest_of_the_charges_tried_at_fermi_levels": "below 2.28 eV", "formation_energy_in_r2scan_ev": 5.8, "correction_included_in_hse06_ev": 0.05, "bonds_of_the_added_S": "O at 1.44, O at 1.47, O at 1.49, O at 1.50 Å", "unpaired_electrons_tried_in_either_method": [0], "starts": {"HSE06": 1, "r²SCAN": 8}, "largest_force_ev_per_angstrom": 0.005, "relaxed_positions_of_atoms_that_moved_over_0.15_angstrom": {"O2": [0.78, 1.42, 7.33], "O3": [9.82, 6.08, 8.54], "O4": [5.58, 4.64, 1.26], "O7": [5.77, 11.45, 7.52], "O10": [9.98, 3.61, 1.8], "O12": [7.95, 4.57, 5.26], "O14": [5.79, 5.65, 4.14], "O19": [8.31, 4.11, 10.7], "O20": [6.26, 11.74, 4.14], "O22": [10.2, 2.81, 4.42], "O24": [0.7, 3.89, 10.05], "O25": [4.18, 1.23, 6.31], "O26": [2.61, 5.56, 0.36], "O27": [3.4, 10.8, 4.62], "O28": [9.22, -0.18, 4.78], "O32": [5.82, 8.06, 3.53], "O33": [5.35, 1.16, 9.85], "O34": [-0.42, 5.67, 4.2], "O36": [8.22, 5.92, 2.74], "O42": [8.25, 2.19, 6.49], "O44": [8.12, 4.24, 7.8], "O45": [1.68, 4.31, 2.63], "O49": [8.53, 0.03, 7.83], "O52": [5.57, 3.7, 6.69], "O53": [7.45, 7.33, 0.88], "O55": [4.29, 9.0, 8.19], "O61": [2.45, 10.83, 7.44], "O62": [4.29, 3.36, 3.79], "O63": [8.7, 10.82, 10.24], "O64": [9.52, 2.47, 8.61], "O67": [5.08, 6.75, 6.33], "O71": [10.8, 4.17, 6.76], "O72": [5.79, 9.67, 5.4], "Zr75": [7.79, 9.25, 0.5], "Zr76": [7.17, 0.06, 9.33], "Zr78": [8.7, 6.16, 10.22], "Zr79": [9.9, 7.4, 2.63], "Zr84": [6.01, 3.76, 4.68], "Zr85": [5.11, 10.09, 3.35], "Zr86": [10.39, -0.1, 8.66], "Zr88": [3.64, 4.15, 2.15], "Zr89": [1.05, 3.43, 7.9], "Zr92": [7.53, -0.25, 5.95], "Zr96": [10.45, 8.04, 8.39], "Zr99": [0.65, 5.13, 0.91], "Zr101": [4.12, 10.25, 6.51], "Zr102": [8.93, 4.21, 3.56], "Zr103": [6.51, 3.19, 10.85], "Zr104": [2.23, 1.14, 5.85], "Zr106": [9.44, 5.62, 6.38], "S108": [8.3, 2.78, 7.8]}}, {"charge": "+1", "unpaired_electrons": 1, "carriers": "on or beside the defect", "formation_energy_in_r2scan_ev": 8.46, "correction_included_in_hse06_ev": -0.06, "bonds_of_the_added_S": "O at 1.50, O at 1.52, O at 1.53 Å", "atoms_with_most_spin": [{"atom": "O64", "spin": 0.37, "from_the_added_atom_angstrom": 2.2, "bonds": "Zr at 2.16, Zr at 2.24, Zr at 2.34 Å"}, {"atom": "S108", "spin": 0.31}, {"atom": "O42", "spin": 0.15, "from_the_added_atom_angstrom": 1.5, "bonds": "S at 1.52, Zr at 2.39, Zr at 2.65 Å"}], "other_minima": [{"uncorrected_energy_over_this_in_hse06_ev": -0.11, "unpaired_electrons": 1, "carriers": "some trapped elsewhere in the film"}], "unpaired_electrons_tried_in_either_method": [1], "starts": {"HSE06": 2, "r²SCAN": 20}, "largest_force_ev_per_angstrom": 0.016, "relaxed_positions_of_atoms_that_moved_over_0.15_angstrom": {"O3": [9.79, 6.1, 8.54], "O4": [5.6, 4.65, 1.26], "O9": [10.01, 6.26, 0.69], "O10": [9.98, 3.63, 1.76], "O12": [7.97, 4.6, 5.22], "O14": [5.8, 5.62, 4.15], "O19": [8.31, 4.16, 10.66], "O20": [6.24, 11.74, 4.09], "O22": [10.19, 2.79, 4.44], "O25": [4.25, 1.26, 6.29], "O26": [2.64, 5.59, 0.38], "O28": [9.21, -0.17, 4.76], "O32": [5.84, 8.04, 3.53], "O33": [5.36, 1.16, 9.83], "O34": [-0.4, 5.65, 4.22], "O36": [8.25, 5.93, 2.72], "O42": [7.58, 2.17, 6.24], "O44": [8.06, 4.16, 7.67], "O45": [1.71, 4.32, 2.64], "O49": [8.54, 0.21, 7.73], "O53": [7.46, 7.36, 0.9], "O56": [7.65, 1.59, 0.17], "O61": [2.5, 10.85, 7.45], "O62": [4.36, 3.33, 3.79], "O63": [8.67, 10.85, 10.16], "O67": [5.08, 6.78, 6.34], "O71": [10.77, 4.14, 6.77], "Zr75": [7.79, 9.28, 0.46], "Zr78": [8.71, 6.18, 10.23], "Zr79": [9.91, 7.42, 2.62], "Zr84": [6.06, 3.73, 4.73], "Zr85": [5.12, 10.09, 3.32], "Zr88": [3.67, 4.13, 2.17], "Zr92": [7.48, -0.2, 5.9], "Zr101": [4.12, 10.2, 6.5], "Zr102": [8.96, 4.21, 3.53], "Zr103": [6.54, 3.22, 10.82], "Zr106": [9.44, 5.62, 6.39], "S108": [8.18, 2.68, 7.54]}}, {"charge": "0", "unpaired_electrons": 0, "carriers": "on or beside the defect", "lowest_of_the_charges_tried_at_fermi_levels": "above 2.28 eV and below 3.90 eV", "formation_energy_in_r2scan_ev": 8.61, "bonds_of_the_added_S": "O at 1.53, O at 1.56, O at 1.56 Å", "unpaired_electrons_tried_in_either_method": [0, 2], "starts": {"HSE06": 1, "r²SCAN": 32}, "largest_force_ev_per_angstrom": 0.017, "relaxed_positions_of_atoms_that_moved_over_0.15_angstrom": {"O2": [0.78, 1.42, 7.32], "O3": [9.9, 6.09, 8.56], "O4": [5.61, 4.62, 1.26], "O12": [8.0, 4.42, 5.34], "O14": [5.83, 5.55, 4.13], "O22": [10.21, 2.76, 4.5], "O25": [4.1, 1.08, 6.44], "O26": [2.65, 5.57, 0.36], "O32": [5.82, 8.03, 3.53], "O33": [5.42, 1.19, 9.78], "O36": [8.3, 5.89, 2.8], "O38": [1.65, 7.95, 8.23], "O42": [6.61, 1.9, 6.04], "O43": [7.27, 2.29, 8.64], "O44": [8.15, 4.34, 7.96], "O49": [8.55, 0.28, 7.68], "O52": [5.34, 3.97, 6.72], "O61": [2.34, 10.7, 7.4], "O62": [4.4, 3.21, 3.8], "O63": [8.66, 10.79, 10.1], "O64": [9.65, 2.6, 8.86], "O67": [5.15, 6.86, 6.32], "O71": [10.85, 4.14, 6.83], "Zr74": [5.12, 2.16, 7.72], "Zr78": [8.75, 6.14, 10.22], "Zr82": [2.48, 9.69, 9.12], "Zr84": [6.11, 3.51, 4.81], "Zr86": [10.35, -0.06, 8.61], "Zr88": [3.75, 4.08, 2.22], "Zr97": [3.51, 4.45, 9.62], "Zr101": [4.06, 10.19, 6.49], "Zr102": [8.97, 4.17, 3.6], "Zr104": [2.21, 1.08, 5.84], "Zr106": [9.47, 5.59, 6.43], "S108": [8.49, 2.85, 7.84]}}, {"charge": "−1", "unpaired_electrons": 1, "carriers": "on or beside the defect", "lowest_of_the_charges_tried_at_fermi_levels": "above 3.90 eV", "formation_energy_in_r2scan_ev": 11.79, "correction_included_in_hse06_ev": 0.19, "bonds_of_the_added_S": "O at 1.54, O at 1.54 Å", "atoms_with_most_spin": [{"atom": "S108", "spin": 0.62}, {"atom": "O42", "spin": 0.14, "from_the_added_atom_angstrom": 1.5, "bonds": "S at 1.54, Zr at 2.23, Zr at 2.32 Å"}, {"atom": "O12", "spin": 0.12, "from_the_added_atom_angstrom": 1.5, "bonds": "S at 1.54, Zr at 2.26, Zr at 2.36 Å"}], "unpaired_electrons_tried_in_either_method": [1], "starts": {"HSE06": 1, "r²SCAN": 24}, "largest_force_ev_per_angstrom": 0.023, "relaxed_positions_of_atoms_that_moved_over_0.15_angstrom": {"O3": [10.2, 6.2, 8.68], "O4": [5.55, 4.51, 1.19], "O5": [1.28, 9.2, 1.44], "O7": [5.78, 11.03, 7.28], "O8": [2.37, 5.82, 5.37], "O9": [10.09, 6.38, 0.92], "O10": [9.91, 3.76, 1.94], "O12": [8.16, 3.95, 5.76], "O13": [11.39, 8.64, 4.12], "O14": [4.97, 4.74, 4.09], "O18": [5.7, 1.65, 1.09], "O19": [8.41, 4.3, 10.83], "O20": [6.22, 11.64, 3.97], "O22": [10.08, 2.75, 4.44], "O23": [7.54, 6.41, 6.27], "O24": [1.0, 3.98, 10.27], "O27": [3.51, 10.83, 4.61], "O28": [9.29, -0.23, 4.75], "O30": [2.63, -0.15, 10.59], "O33": [4.91, 0.58, 9.57], "O34": [-0.63, 5.56, 4.38], "O35": [1.22, 6.8, 2.3], "O36": [7.6, 5.84, 3.38], "O39": [9.5, 9.37, 1.38], "O40": [6.74, 6.73, 9.27], "O43": [6.8, 2.04, 8.9], "O44": [8.08, 4.96, 8.23], "O46": [8.06, 9.18, 6.1], "O49": [8.49, 0.23, 7.57], "O50": [9.2, 12.42, 2.2], "O51": [3.3, 8.6, 10.41], "O52": [5.58, 3.77, 6.74], "O53": [7.48, 7.2, 0.86], "O56": [7.91, 1.76, 0.31], "O57": [8.93, 8.23, 3.87], "O61": [2.78, 11.0, 7.33], "O62": [4.23, 2.4, 3.38], "O63": [8.53, 10.88, 10.05], "O64": [10.0, 2.37, 9.0], "O67": [4.91, 6.54, 6.25], "O69": [1.08, -0.23, 4.8], "O71": [10.74, 4.09, 6.87], "O72": [5.84, 9.46, 5.13], "Zr73": [6.1, 6.28, 2.02], "Zr76": [7.02, 0.02, 9.0], "Zr78": [8.63, 6.14, 9.97], "Zr79": [10.39, 7.8, 2.45], "Zr84": [5.54, 2.92, 4.74], "Zr86": [10.27, 0.21, 8.66], "Zr90": [9.74, 2.53, 0.2], "Zr92": [7.47, -0.41, 5.74], "Zr93": [3.88, 6.75, 4.45], "Zr94": [7.29, 7.72, 4.84], "Zr101": [4.19, 9.92, 6.34], "Zr106": [9.46, 5.64, 6.78], "Zr107": [10.06, 9.38, 5.46], "S108": [8.32, 2.65, 6.55]}}]}